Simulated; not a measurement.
{"series": "B in conducting nitrides, between the sites", "what_changes": "the host", "about": "These values are gathered from the members' own records, and the series may have further members that aren't given here. A pair of members is compared in the methods that have both. The methods disagree on it if two put it in opposite orders, each by more than any stated margin, and it's otherwise too close to tell if one is within that margin. Signs are counted likewise. A percentage is null where the mean size is within the margin. Agreement between methods doesn't show that they're right.", "quantities": [{"quantity": "the static solution energy from the guest's element, in eV", "methods_and_checks": ["The guest's element is taken as α-rhombohedral B. Calculated in VASP, in an ideal crystal, at r²SCAN's structures, which began from learned potentials' searches. The other methods are single points. We found no sound measurement for this sort of guest and host, so these values are unchecked."], "members": [{"member": "TiN", "r²SCAN": 5.35, "r²SCAN+rVV10": 5.41, "PBEsol": 4.71, "RPBE": 4.7}, {"member": "Ti₂AlN", "r²SCAN": 0.81, "r²SCAN+rVV10": 0.77, "PBEsol": 1.01, "RPBE": 1.0}, {"member": "Ti₂N", "r²SCAN": 0.56, "r²SCAN+rVV10": 0.55, "PBEsol": 0.55, "RPBE": 0.59}, {"member": "ordered TiAlN₂", "r²SCAN": 5.82, "r²SCAN+rVV10": 5.87, "PBEsol": 5.16, "RPBE": 5.08}, {"member": "ordered Ti₂CN", "r²SCAN": 3.75, "r²SCAN+rVV10": 3.78, "PBEsol": 3.29, "RPBE": 3.26}, {"member": "V₂N", "note": "This crystal has empty places, and in the lowest interstitial at least one of its atoms has left its own site, which may take a high barrier. The values assume that such an atom stays near, though it may go off altogether and leave the guest with a vacancy. By the quicker settings, the guest in the undisturbed crystal lies about 0.1 eV higher, and would have a higher solution energy, a stronger binding to vacancies and perhaps a lower barrier, by up to that much. Its own record lists a doubt.", "r²SCAN": 0.63, "r²SCAN+rVV10": 0.62, "PBEsol": 0.66, "RPBE": 0.62}, {"member": "ZrN", "r²SCAN": 3.57, "r²SCAN+rVV10": 3.64, "PBEsol": 3.91, "RPBE": 3.46}, {"member": "Nb₂N", "note": "In its lowest form the guest has taken a host atom's site, and pushed that atom out. This crystal has empty places, and in the lowest interstitial at least one of its atoms has left its own site, which may take a high barrier. The values assume that such an atom stays near, though it may go off altogether and leave the guest with a vacancy. By the quicker settings, the guest in the undisturbed crystal lies about 0.1 eV higher, and would have a higher solution energy, a stronger binding to vacancies and perhaps a lower barrier, by up to that much. Its own record lists a doubt.", "r²SCAN": -0.03, "r²SCAN+rVV10": -0.03, "PBEsol": 0.09, "RPBE": 0.07}, {"member": "Nb₄N₃", "r²SCAN": -0.73, "r²SCAN+rVV10": -0.75, "PBEsol": -0.97, "RPBE": -0.82}, {"member": "hexagonal NbN", "r²SCAN": 3.8, "r²SCAN+rVV10": 3.8, "PBEsol": 3.54, "RPBE": 3.57}, {"member": "orthorhombic MoN", "note": "Its own record lists a doubt.", "r²SCAN": 3.38, "r²SCAN+rVV10": 3.49, "PBEsol": 3.5, "RPBE": 3.14}, {"member": "HfN", "r²SCAN": 3.43, "r²SCAN+rVV10": 3.53, "PBEsol": 3.81, "RPBE": 3.25}, {"member": "Ta₂N", "note": "In its lowest form the guest has taken a host atom's site, and pushed that atom out. This crystal has empty places, and in the lowest interstitial at least one of its atoms has left its own site, which may take a high barrier. The values assume that such an atom stays near, though it may go off altogether and leave the guest with a vacancy. By the quicker settings, the guest in the undisturbed crystal lies about 0.2 eV higher, and would have a higher solution energy, a stronger binding to vacancies and perhaps a lower barrier, by up to that much. Its own record lists a doubt.", "r²SCAN": 0.11, "r²SCAN+rVV10": 0.1, "PBEsol": 0.2, "RPBE": 0.17}, {"member": "Ta₄N₅", "r²SCAN": 2.93, "r²SCAN+rVV10": 2.91, "PBEsol": 2.8, "RPBE": 2.96}, {"member": "ordered Ta₄N₃", "r²SCAN": -0.64, "r²SCAN+rVV10": -0.66, "PBEsol": -0.77, "RPBE": -0.67}, {"member": "ordered TiTaN₂", "note": "Its own record lists a doubt.", "r²SCAN": 3.34, "r²SCAN+rVV10": 3.44, "PBEsol": 4.03, "RPBE": 3.41}, {"member": "ε-TaN", "note": "In its lowest form the guest has taken a host atom's site, and pushed that atom out. Its own record lists a doubt.", "r²SCAN": 3.38, "r²SCAN+rVV10": 3.41, "PBEsol": 3.31, "RPBE": 3.09}, {"member": "θ-TaN", "note": "In its lowest form the guest has taken a host atom's site, and pushed that atom out.", "r²SCAN": 5.55, "r²SCAN+rVV10": 5.59, "PBEsol": 5.06, "RPBE": 5.02}, {"member": "NbO-type WN", "r²SCAN": -0.28, "r²SCAN+rVV10": -0.29, "PBEsol": -0.21, "RPBE": -0.18}], "agreement": {"margin": 0.03, "all methods": {"on_each_member's_sign": {"agree": 18, "disagree": 0, "too_close_to_tell": 1}, "on_each_pair's_order": {"agree": 156, "disagree": 11, "too_close_to_tell": 4}}, "r²SCAN+rVV10 against r²SCAN": {"on_each_member's_sign": {"agree": 18, "disagree": 0, "too_close_to_tell": 1}, "on_each_pair's_order": {"agree": 168, "disagree": 0, "too_close_to_tell": 3}, "mean_difference": 0.0237, "mean_absolute_difference_as_percent_of_the_mean_size": 1.5, "mean_absolute_difference_in_changes_between_members_as_percent_of_their_mean_size": 2.1}, "PBEsol against r²SCAN": {"on_each_member's_sign": {"agree": 18, "disagree": 0, "too_close_to_tell": 1}, "on_each_pair's_order": {"agree": 158, "disagree": 11, "too_close_to_tell": 2}, "mean_difference": -0.0553, "mean_absolute_difference_as_percent_of_the_mean_size": 10.7, "mean_absolute_difference_in_changes_between_members_as_percent_of_their_mean_size": 16.1}, "RPBE against r²SCAN": {"on_each_member's_sign": {"agree": 18, "disagree": 0, "too_close_to_tell": 1}, "on_each_pair's_order": {"agree": 163, "disagree": 5, "too_close_to_tell": 3}, "mean_difference": -0.158, "mean_absolute_difference_as_percent_of_the_mean_size": 8.7, "mean_absolute_difference_in_changes_between_members_as_percent_of_their_mean_size": 12.2}}}, {"quantity": "the static migration barrier in the easiest direction, in eV", "methods_and_checks": ["Calculated in VASP, in an ideal crystal, at r²SCAN's structures, which began from learned potentials' searches. The other methods are single points. A check against measurements of B, C, N or O in compounds had too few cases for a verdict."], "members": [{"member": "TiN", "note": "With vacancies in equilibrium, r²SCAN has at most about 10^-20 of the guests as interstitials at 400 °C.", "r²SCAN": 1.03, "r²SCAN+rVV10": 1.05, "PBEsol": 1.29, "RPBE": 1.06}, {"member": "Ti₂AlN", "r²SCAN": 1.15, "r²SCAN+rVV10": 1.19, "PBEsol": 1.08, "RPBE": 0.95}, {"member": "Ti₂N", "note": "Its own record lists a doubt.", "r²SCAN": 0.53, "r²SCAN+rVV10": 0.53, "PBEsol": 0.56, "RPBE": 0.53}, {"member": "ordered TiAlN₂", "note": "With vacancies in equilibrium, r²SCAN has at most about 10^-24 of the guests as interstitials at 400 °C.", "r²SCAN": 0.68, "r²SCAN+rVV10": 0.69, "PBEsol": 1.08, "RPBE": 0.84}, {"member": "ordered Ti₂CN", "note": "With vacancies in equilibrium, r²SCAN has at most about 10^-20 of the guests as interstitials at 400 °C.", "r²SCAN": 1.11, "r²SCAN+rVV10": 1.13, "PBEsol": 1.32, "RPBE": 1.13}, {"member": "V₂N", "note": "This crystal has empty places, and in the lowest interstitial at least one of its atoms has left its own site, which may take a high barrier. The values assume that such an atom stays near, though it may go off altogether and leave the guest with a vacancy. By the quicker settings, the guest in the undisturbed crystal lies about 0.1 eV higher, and would have a higher solution energy, a stronger binding to vacancies and perhaps a lower barrier, by up to that much. Its own record lists a doubt.", "r²SCAN": 2.4, "r²SCAN+rVV10": 2.4, "PBEsol": 2.37, "RPBE": 2.32}, {"member": "ZrN", "note": "With vacancies in equilibrium, r²SCAN has at most about 10^-9 of the guests as interstitials at 400 °C.", "r²SCAN": 2.62, "r²SCAN+rVV10": 2.63, "PBEsol": 2.36, "RPBE": 2.4}, {"member": "Nb₂N", "note": "In its lowest form the guest has taken a host atom's site, and pushed that atom out. This crystal has empty places, and in the lowest interstitial at least one of its atoms has left its own site, which may take a high barrier. The values assume that such an atom stays near, though it may go off altogether and leave the guest with a vacancy. By the quicker settings, the guest in the undisturbed crystal lies about 0.1 eV higher, and would have a higher solution energy, a stronger binding to vacancies and perhaps a lower barrier, by up to that much. Its own record lists a doubt.", "r²SCAN": 2.77, "r²SCAN+rVV10": 2.78, "PBEsol": 2.75, "RPBE": 2.66}, {"member": "Nb₄N₃", "note": "Its own record lists a doubt.", "r²SCAN": 4.42, "r²SCAN+rVV10": 4.48, "PBEsol": 4.73, "RPBE": 4.35}, {"member": "hexagonal NbN", "note": "With vacancies in equilibrium, r²SCAN has at most about 10^-5 of the guests as interstitials at 400 °C. Its own record lists a doubt.", "r²SCAN": 1.44, "r²SCAN+rVV10": 1.46, "PBEsol": 1.48, "RPBE": 1.27}, {"member": "orthorhombic MoN", "note": "With vacancies in equilibrium, r²SCAN has at most about 10^-16 of the guests as interstitials at 400 °C. Its own record lists a doubt.", "r²SCAN": 1.23, "r²SCAN+rVV10": 1.2, "PBEsol": 1.41, "RPBE": 1.31}, {"member": "HfN", "note": "With vacancies in equilibrium, r²SCAN has at most about 10^-11 of the guests as interstitials at 400 °C. Its own record lists a doubt.", "r²SCAN": 3.49, "r²SCAN+rVV10": 3.46, "PBEsol": 2.99, "RPBE": 3.22}, {"member": "Ta₂N", "note": "In its lowest form the guest has taken a host atom's site, and pushed that atom out. This crystal has empty places, and in the lowest interstitial at least one of its atoms has left its own site, which may take a high barrier. The values assume that such an atom stays near, though it may go off altogether and leave the guest with a vacancy. By the quicker settings, the guest in the undisturbed crystal lies about 0.2 eV higher, and would have a higher solution energy, a stronger binding to vacancies and perhaps a lower barrier, by up to that much. Its own record lists a doubt.", "r²SCAN": 3.0, "r²SCAN+rVV10": 3.01, "PBEsol": 2.96, "RPBE": 2.86}, {"member": "Ta₄N₅", "note": "With vacancies in equilibrium, r²SCAN has at most about 10^-7 of the guests as interstitials at 400 °C. Its own record lists a doubt.", "r²SCAN": 2.18, "r²SCAN+rVV10": 2.31, "PBEsol": 2.87, "RPBE": 2.09}, {"member": "ordered Ta₄N₃", "note": "Its own record lists a doubt.", "r²SCAN": 4.73, "r²SCAN+rVV10": 4.79, "PBEsol": 4.91, "RPBE": 4.59}, {"member": "ordered TiTaN₂", "note": "With vacancies in equilibrium, r²SCAN has at most about 10^-16 of the guests as interstitials at 400 °C. Its own record lists a doubt.", "r²SCAN": 2.71, "r²SCAN+rVV10": 2.72, "PBEsol": 2.4, "RPBE": 2.5}, {"member": "ε-TaN", "note": "In its lowest form the guest has taken a host atom's site, and pushed that atom out. With vacancies in equilibrium, r²SCAN has at most about 10^-7 of the guests as interstitials at 400 °C. Its own record lists a doubt.", "r²SCAN": 3.22, "r²SCAN+rVV10": 3.24, "PBEsol": 2.98, "RPBE": 3.08}, {"member": "θ-TaN", "note": "In its lowest form the guest has taken a host atom's site, and pushed that atom out. With vacancies in equilibrium, r²SCAN has at most about 10^-18 of the guests as interstitials at 400 °C.", "r²SCAN": 0.61, "r²SCAN+rVV10": 0.6, "PBEsol": 0.65, "RPBE": 0.63}, {"member": "NbO-type WN", "note": "Its own record lists a doubt.", "r²SCAN": 5.52, "r²SCAN+rVV10": 5.58, "PBEsol": 5.34, "RPBE": 5.15}], "agreement": {"margin": 0.03, "all methods": {"on_each_member's_sign": {"agree": 19, "disagree": 0}, "on_each_pair's_order": {"agree": 156, "disagree": 7, "too_close_to_tell": 8}}, "r²SCAN+rVV10 against r²SCAN": {"on_each_member's_sign": {"agree": 19, "disagree": 0}, "on_each_pair's_order": {"agree": 170, "disagree": 0, "too_close_to_tell": 1}, "mean_difference": 0.0216, "mean_absolute_difference_as_percent_of_the_mean_size": 1.2, "mean_absolute_difference_in_changes_between_members_as_percent_of_their_mean_size": 2.3}, "PBEsol against r²SCAN": {"on_each_member's_sign": {"agree": 19, "disagree": 0}, "on_each_pair's_order": {"agree": 158, "disagree": 6, "too_close_to_tell": 7}, "mean_difference": 0.0363, "mean_absolute_difference_as_percent_of_the_mean_size": 8.9, "mean_absolute_difference_in_changes_between_members_as_percent_of_their_mean_size": 18.8}, "RPBE against r²SCAN": {"on_each_member's_sign": {"agree": 19, "disagree": 0}, "on_each_pair's_order": {"agree": 168, "disagree": 3}, "mean_difference": -0.1, "mean_absolute_difference_as_percent_of_the_mean_size": 5.6, "mean_absolute_difference_in_changes_between_members_as_percent_of_their_mean_size": 8.9}}}, {"quantity": "log₁₀ of a lone interstitial's diffusivity in m²/s, in the fastest direction at 400 °C, by transition-state theory with the guest's own vibrations", "methods_and_checks": ["Calculated in VASP, in an ideal crystal, at r²SCAN's structures, which began from learned potentials' searches. The other methods are single points. A check against measurements of B, C, N or O in compounds had too few cases for a verdict."], "members": [{"member": "TiN", "note": "With vacancies in equilibrium, r²SCAN has at most about 10^-20 of the guests as interstitials at 400 °C.", "r²SCAN": -14.6, "r²SCAN+rVV10": -14.7, "PBEsol": -16.4, "RPBE": -14.9}, {"member": "Ti₂AlN", "r²SCAN": -15.2, "r²SCAN+rVV10": -15.5, "PBEsol": -14.7, "RPBE": -13.7}, {"member": "Ti₂N", "note": "Its own record lists a doubt.", "r²SCAN": -11.0, "r²SCAN+rVV10": -10.9, "PBEsol": -10.7, "RPBE": -10.9}, {"member": "ordered TiAlN₂", "note": "With vacancies in equilibrium, r²SCAN has at most about 10^-24 of the guests as interstitials at 400 °C.", "r²SCAN": -12.1, "r²SCAN+rVV10": -12.2, "PBEsol": -14.3, "RPBE": -13.0}, {"member": "ordered Ti₂CN", "note": "With vacancies in equilibrium, r²SCAN has at most about 10^-20 of the guests as interstitials at 400 °C.", "r²SCAN": -15.2, "r²SCAN+rVV10": -15.3, "PBEsol": -16.7, "RPBE": -15.3}, {"member": "V₂N", "note": "This crystal has empty places, and in the lowest interstitial at least one of its atoms has left its own site, which may take a high barrier. The values assume that such an atom stays near, though it may go off altogether and leave the guest with a vacancy. By the quicker settings, the guest in the undisturbed crystal lies about 0.1 eV higher, and would have a higher solution energy, a stronger binding to vacancies and perhaps a lower barrier, by up to that much. Its own record lists a doubt.", "r²SCAN": -24.2, "r²SCAN+rVV10": -24.2, "PBEsol": -24.0, "RPBE": -23.6}, {"member": "ZrN", "note": "With vacancies in equilibrium, r²SCAN has at most about 10^-9 of the guests as interstitials at 400 °C.", "r²SCAN": -26.2, "r²SCAN+rVV10": -26.2, "PBEsol": -23.9, "RPBE": -24.4}, {"member": "Nb₂N", "note": "In its lowest form the guest has taken a host atom's site, and pushed that atom out. This crystal has empty places, and in the lowest interstitial at least one of its atoms has left its own site, which may take a high barrier. The values assume that such an atom stays near, though it may go off altogether and leave the guest with a vacancy. By the quicker settings, the guest in the undisturbed crystal lies about 0.1 eV higher, and would have a higher solution energy, a stronger binding to vacancies and perhaps a lower barrier, by up to that much. Its own record lists a doubt.", "r²SCAN": -27.5, "r²SCAN+rVV10": -27.6, "PBEsol": -27.2, "RPBE": -26.6}, {"member": "Nb₄N₃", "note": "Its own record lists a doubt.", "r²SCAN": -38.2, "r²SCAN+rVV10": -38.7, "PBEsol": -40.5, "RPBE": -37.7}, {"member": "hexagonal NbN", "note": "With vacancies in equilibrium, r²SCAN has at most about 10^-5 of the guests as interstitials at 400 °C. Its own record lists a doubt.", "r²SCAN": -16.8, "r²SCAN+rVV10": -16.9, "PBEsol": -17.1, "RPBE": -15.5}, {"member": "orthorhombic MoN", "note": "With vacancies in equilibrium, r²SCAN has at most about 10^-16 of the guests as interstitials at 400 °C. Its own record lists a doubt.", "r²SCAN": -15.2, "r²SCAN+rVV10": -15.0, "PBEsol": -16.5, "RPBE": -16.0}, {"member": "HfN", "note": "With vacancies in equilibrium, r²SCAN has at most about 10^-11 of the guests as interstitials at 400 °C. Its own record lists a doubt.", "r²SCAN": -32.4, "r²SCAN+rVV10": -32.2, "PBEsol": -29.0, "RPBE": -30.4}, {"member": "Ta₂N", "note": "In its lowest form the guest has taken a host atom's site, and pushed that atom out. This crystal has empty places, and in the lowest interstitial at least one of its atoms has left its own site, which may take a high barrier. The values assume that such an atom stays near, though it may go off altogether and leave the guest with a vacancy. By the quicker settings, the guest in the undisturbed crystal lies about 0.2 eV higher, and would have a higher solution energy, a stronger binding to vacancies and perhaps a lower barrier, by up to that much. Its own record lists a doubt.", "r²SCAN": -29.1, "r²SCAN+rVV10": -29.2, "PBEsol": -28.8, "RPBE": -28.0}, {"member": "Ta₄N₅", "note": "With vacancies in equilibrium, r²SCAN has at most about 10^-7 of the guests as interstitials at 400 °C. Its own record lists a doubt.", "r²SCAN": -22.4, "r²SCAN+rVV10": -23.3, "PBEsol": -27.4, "RPBE": -21.7}, {"member": "ordered Ta₄N₃", "note": "Its own record lists a doubt.", "r²SCAN": -40.3, "r²SCAN+rVV10": -40.7, "PBEsol": -41.6, "RPBE": -39.3}, {"member": "ordered TiTaN₂", "note": "With vacancies in equilibrium, r²SCAN has at most about 10^-16 of the guests as interstitials at 400 °C. Its own record lists a doubt.", "r²SCAN": -26.8, "r²SCAN+rVV10": -26.9, "PBEsol": -24.5, "RPBE": -25.3}, {"member": "ε-TaN", "note": "In its lowest form the guest has taken a host atom's site, and pushed that atom out. With vacancies in equilibrium, r²SCAN has at most about 10^-7 of the guests as interstitials at 400 °C. Its own record lists a doubt.", "r²SCAN": -30.3, "r²SCAN+rVV10": -30.4, "PBEsol": -28.8, "RPBE": -29.2}, {"member": "θ-TaN", "note": "In its lowest form the guest has taken a host atom's site, and pushed that atom out. With vacancies in equilibrium, r²SCAN has at most about 10^-18 of the guests as interstitials at 400 °C.", "r²SCAN": -11.3, "r²SCAN+rVV10": -11.0, "PBEsol": -10.8, "RPBE": -11.4}, {"member": "NbO-type WN", "note": "Its own record lists a doubt.", "r²SCAN": -46.0, "r²SCAN+rVV10": -46.5, "PBEsol": -44.8, "RPBE": -43.3}], "agreement": {"margin": 0.3, "all methods": {"on_each_member's_sign": {"agree": 19, "disagree": 0}, "on_each_pair's_order": {"agree": 154, "disagree": 6, "too_close_to_tell": 11}}, "r²SCAN+rVV10 against r²SCAN": {"on_each_member's_sign": {"agree": 19, "disagree": 0}, "on_each_pair's_order": {"agree": 166, "disagree": 0, "too_close_to_tell": 5}, "mean_difference": -0.137, "mean_absolute_difference_as_percent_of_the_mean_size": 0.9, "mean_absolute_difference_in_changes_between_members_as_percent_of_their_mean_size": 2.5}, "PBEsol against r²SCAN": {"on_each_member's_sign": {"agree": 19, "disagree": 0}, "on_each_pair's_order": {"agree": 156, "disagree": 4, "too_close_to_tell": 11}, "mean_difference": -0.153, "mean_absolute_difference_as_percent_of_the_mean_size": 6.3, "mean_absolute_difference_in_changes_between_members_as_percent_of_their_mean_size": 18.6}, "RPBE against r²SCAN": {"on_each_member's_sign": {"agree": 19, "disagree": 0}, "on_each_pair's_order": {"agree": 164, "disagree": 2, "too_close_to_tell": 5}, "mean_difference": 0.768, "mean_absolute_difference_as_percent_of_the_mean_size": 4.2, "mean_absolute_difference_in_changes_between_members_as_percent_of_their_mean_size": 9.2}}}]}